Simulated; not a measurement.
{"formula": "HgSe", "space_group": "F-43m", "property": "relaxed structure and ground state", "method": {"name": "vdW-DF-cx", "program": "VASP 6.6.1", "in_general": "The crystal is relaxed with density functional theory in VASP, a plane-wave PAW code, using vdW-DF-cx, a nonlocal van der Waals functional, with spin. DFT starts from a learned potential's guess (PET-MAD or PET-OMat) where that lies near the starting structure, and from the starting structure too where the guess goes far. A few collinear magnetic orders are tried wherever a moment survives, and the relaxation keeps the starting symmetry unless such an order lowers it. All this is at 0 K, for perfectly ordered crystals, without zero-point energy, spin–orbit coupling or a Hubbard U. VASP gives the energies, forces and stresses, and our own optimiser moves the atoms and the cell, with the stress corrected for the finite cutoff."}, "values": {"volume_Å3_per_atom": 29.28, "density_g_per_cm3": 7.93, "formation_energy_eV_per_atom": -0.133, "band_gap_eV": 0.0, "magnetic_order": "none"}, "structure": {"cell": {"a": 6.165}, "sites": [["Hg", "4a", 0, 0, 0], ["Se", "4c", 0.25, 0.25, 0.25]], "relaxed_in": "vdW-DF-cx", "starting_structure": "a measured one from the Crystallography Open Database", "before_relaxation": {"space_group": "F-43m", "cell": {"a": 6.072}, "sites": [["Hg", "4a", 0, 0, 0], ["Se", "4c", 0.25, 0.25, 0.25]]}}, "measured": ["Measured at an unlisted temperature: a = 6.084 Å (Earley, American Mineralogist 35, 337, 1950; COD 9000047). The relaxed volume is 4.0% larger.", "The calculation began from the structure of COD 1538962 (Inorganic Materials (USSR) 25, 198, 1989)."], "notes_on_the_results": {"notes": ["Relaxed HgSe: space group F-43m, 2 atoms in the primitive cell, 29.28 Å³ per atom, 7.93 g/cm³", "Neighbours: Hg has 4 Se at 2.67 Å [HgSe₄ tetrahedron]. Se has 4 Hg at 2.67 Å.", "Formation energy: −0.133 eV per atom, from β-Hg (space group I4/mmm; vdW-DF-cx puts this form 13 meV per atom lower than α-Hg) and trigonal Se (space group P3_121).", "Magnetism: no moments. No lower state came from starting with parallel spins.", "Band gap (vdW-DF-cx): none, or under 0.05 eV, as the valence and conduction bands touch or nearly do. The density of states at the Fermi level, averaged over about 0.1 eV, is under 0.02 per eV per atom."]}, "run_times": {"this_calculation": ["VASP, vdW-DF-cx single point, 3 runs (2 atoms, light settings): from 10 s (5×5×5 k-mesh, spin-polarised) to 42 s (9×9×9 k-mesh, spin-polarised) on 16 vCPUs (AMD EPYC), summing to 93 s.", "The learned potential PET-OMat, finite-difference Hessian to precondition DFT's relaxation, 2 runs (2 atoms): 6 to 10 s each on 4 vCPUs (AMD EPYC).", "VASP, vdW-DF-cx relaxation, 2 runs (2 atoms, 3 steps): 30 s (9×9×9 k-mesh) and 80 s (12×12×12 k-mesh) on 16 vCPUs.", "VASP, vdW-DF-cx single point with band energies (2 atoms, 9×9×9 k-mesh, bands at 302 k-points): 33 s on 16 vCPUs (AMD EPYC).", "Together these used 64 vCPU-minutes."]}}